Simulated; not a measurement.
{"formula": "LiGa4VO8", "space_group": "C2/m", "property": "magnetocrystalline anisotropy and orbital moments", "method": {"name": "r²SCAN with spin–orbit coupling, in the projected form, by second variation", "program": "dft", "known_error": "Our tests hardly cover such a crystal, and so don't give its error. r²SCAN has no unique form for spins that can tilt. On 60 random magnets with small cells, in the DFT code but with older PAW data and coarser k-meshes, the spin–orbit part in its multicollinear form, which we trust less, differed from the projected form's by a median of 21%, and had the other sign for 6. In the projected form, second variation came within 10% of self-consistent runs for 56 of the 58 of those that had both."}, "notes": ["In the calculated order, spins are parallel out to 5.74 Å, and opposed in all of the V–V pairs at 5.79 Å and in 2/3 at 5.87 Å. The real crystal's pattern can be another.", "Spin–orbit coupling is added to the collinear state by second variation. In r²SCAN the spin moments within atomic spheres are V ±1.52 μB. This calculation leaves out the U, so its moments and gap differ from the ground state's. Without spin–orbit coupling, and on a rough k-mesh, the gap is about 1.1 eV.", "The anisotropy is for 0 K, and includes the dipolar energy. We haven't tested the orbital moments against measurements.", "The remaining notes are on the crystal's structure and ground state.", "In our tests on oxides, the gap in r²SCAN with a U missed measured ones by 0.5 eV on average, and was about as often too wide as too narrow.", "r²SCAN+U can choose the wrong magnetic order, or give one to a crystal that really has none."], "caution": "Some of these results are doubtful; see the notes after them.", "structure": {"cell": {"a": 9.982, "b": 5.86, "c": 5.745, "beta": 123.98}, "sites": [["Li", "2a", 0, 0, 0], ["Ga", "4e", 0.25, 0.25, 0], ["Ga", "4i", 0.3824, 0, 0.6212], ["V", "2c", 0, 0, 0.5], ["O", "4i", 0.2489, 0, 0.2297], ["O", "4i", 0.2496, 0, 0.7599], ["O", "8j", 0.0118, 0.2404, 0.7537]], "relaxed_in": "r²SCAN+U (U = 1 eV on V)", "starting_structure": "a calculated one, made by putting other elements into a structure from the Materials Project or the Crystallography Open Database and relaxing it with the learned potential PET-OMat"}, "values": {"anisotropy_constant_MJ_per_m3": 0.0008, "anisotropy_energy_meV_per_magnetic_atom": 0.0007, "hard_axis": "[302]", "direction_is_clear_of_the_known_error": false, "orbital_moments_μB": {"spins along b": {"V": -0.034}, "spins along [0.13 0 1]": {"V": -0.033}}}, "ground_state": {"method": "r²SCAN+U", "program": "dft", "energy_above_hull_meV_per_atom": 16, "magnetic_order": "antiferromagnetic"}, "notes_on_the_results": {"notes": ["These values may be far off, even in sign, since it is an insulator whose V has 2 of one spin's d orbitals, and none of the other's, over 80% full.", "The easiest direction comes out as b. Spins along [0.13 0 1] cost 0.0007 meV per magnetic atom more, and along [302], the hardest, 0.1381. The barrier between the first two is K = 0.0008 MJ/m³. K is less than semilocal functionals usually miss by in an insulator, so which direction is easier isn't settled.", "In meV per magnetic atom, the energy along [0.13 0 1] less that along b is made of +0.0013 from spin–orbit coupling in second variation and −0.0006 from the dipolar fields between the atoms (without a sample's shape). Half the change in each element's spin–orbit energy is Li +0.0000, Ga +0.0009, V −0.0001, O +0.0005. That splits what two elements cause together equally between them, and would add up to the first part if second order were exact.", "Orbital moments are means over a site's atoms, projected on orthogonalised (Löwdin) atomic orbitals, in second variation, and positive where parallel to the atom's spin.", "The dipolar part is summed over the spin density of the run without spin–orbit coupling. It leaves out each atom's field on itself, taking an atom to be all the points that lie nearest to it. With touching spheres as the atoms, it would be −0.0005 meV per magnetic atom, in place of −0.0006.", "In its projected form, r²SCAN sees the spin density only along the direction that is being tested, so a tilt of the spins away from that direction has no exchange field.", "The finest k-mesh has 288 points, with a smearing of 0.05 eV. The directions are compared by their free energies at that smearing. The PAW data and the cutoff, of 594 eV, are the defaults of the DFT code."]}, "run_times": {"this_property": ["r²SCAN single point (28 atoms, 36 k-points, spin-polarised): 79 s on 4 vCPUs (Intel Xeon).", "NumPy and SciPy, dipolar sum over the spin density: 44 s on 4 vCPUs (Intel Xeon).", "r²SCAN single point with force-theorem magnetic anisotropy, continued from the converged state (28 atoms, 36 k-points, 288-point k-mesh for the non-self-consistent bands, spin-polarised): 9.5 min on 4 vCPUs (Intel Xeon).", "Together these used 46 vCPU-minutes."]}}